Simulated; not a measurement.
{"property": "formation energy and charge levels of a defect in a 2D semiconductor or insulator", "host": "monolayer WS₂ (2H)", "formula": "WS2", "defect": "Se on a site of S beside a vacancy on a site of S in the same plane of atoms", "symbol": "Se_S–v_S", "series": ["Atoms on a site of S, beside a vacancy on a site of S in the same plane of atoms, in monolayer WS₂, with what is put in changing", "Monolayers with Se on the site of an anion beside a vacancy on the site of an anion in the same plane of atoms, with the host changing"], "method": "Plane-wave PAW DFT in our DFT code, on a free-standing monolayer that repeats only in its plane, with no symmetry and no vibrations. r²SCAN+rVV10 made 63 rough relaxations in a cell of 48 sites at one k-point, from different sites, remade bonds, random moves and net spins, and from the lowest neutral shapes among 120 relaxations in the learned potential PET-MAD and in another. r²SCAN+rVV10 relaxed the lowest few at each charge in the main cell of 108 sites at Γ, and HSE06, which has no dispersion here, relaxed the lowest few of those, and each charge's shape at the next. r²SCAN+rVV10 also tried HSE06's lowest. rev-vdW-DF2 relaxed only r²SCAN+rVV10's lowest, or failing that HSE06's. Each of these three functionals has its own lattice, which is held. Forces were brought under 0.025 eV/Å. The charges from −2 to +2 were tried. The screened hybrid is a single point on HSE06's structure. It is r²SCAN with a share of exact exchange that follows the sheet's calculated screening, from 7% at short range to 100% at long range. Spin–orbit coupling is only in the values that name it, which are single points with any moment along the normal. Each listed charge's lowest state in the main cell was tested by our DFT code's search for lower electronic states. A charged cell is corrected to a lone defect by our own form of the dielectric-slab correction (after Komsa and others, Phys. Rev. X 4, 031044), with r²SCAN+rVV10's static polarisabilities and the far atoms' potentials.", "lab_check_and_known_error": "This kind missed its lab check for levels, sites and ionisation energies, and passed it for the type of doping. The levels were measured by tunnelling in Mo and W dichalcogenides on substrates, while these sheets are free, and are themselves uncertain by 0.1 to 0.35 eV. With spin–orbit shifts added, HSE06's one-electron levels missed 21 measured depths by 0.30 eV on average (14% of the gap, against a mark of 10%), mostly by being shallower, and ordered 87% of clearly different pairs rightly. Its charge transition levels missed 12 by 0.29 eV (15%), the screened hybrid's by 0.27 (14%), and both ordered only 55% rightly. HSE06 had the measured type of doping in 24 of 26 cases, and the site, shape or spin in 10 of 14, some of them measured on thicker crystals, and two hosts' ionisation energies missed by 3% on average. Before doubtful measurements were set aside those were 25 of 29, 10 of 15 and, for three hosts, 6%. No formation energy was checked against a measurement. In r²SCAN+rVV10, and mostly in Mo and W dichalcogenides, a cell about twice as large moved formation energies and levels by 0.02 eV on average (under 1% of the mean energy or gap), though a shallow carrier's can move by 0.2. In that functional VASP repeated 49 formation energies to 0.02 eV on average (0.7% of their mean size), and 99 levels to under 0.01 eV (0.3% of the gap). In 59 cases from across this kind, a search with three times the starts found an HSE06 state that was over 0.1 eV lower (4% of a typical gap) at 10 of 195 charges, by up to 0.85 eV, though at none in a Mo or W dichalcogenide.", "definitions": "A defect counts as named while its guests stay near their sites and no other atom leaves its own by most of a bond. Other defects of the same atoms, such as swaps, weren't searched in full. Charge transition levels are thermodynamic, between the lowest shapes and spins found at each charge, and include the weakly screened energy of charging a sheet in vacuum. Of the band gaps, only the screened hybrid's and G₀W₀'s have that energy too, so a level just beyond another method's edge (a negative depth) can be inside a free sheet's gap. The screened hybrid's depths can be a few tenths of an eV too large, as its gap is mostly wider than G₀W₀'s and lacks spin–orbit coupling. A substrate or a dielectric would narrow the gap, and make donors and acceptors shallower. A carrier spreads over the cell if its mean weight on the outer half of the atoms is over 60% of that on all. A charge that is only such a carrier isn't counted, and a method that doesn't hold a charge has no value for its levels. A defect that is positive at mid-gap acts as a donor, and one that is negative as an acceptor, while a neutral one may still be a deep trap. There two charges are given where a level lies within 0.1 eV, and a neutral defect's spread carrier counts as given up. The screening length is 2π times the in-plane polarisability. One-electron levels are Kohn–Sham eigenvalues above that method's valence band, aligned by the far atoms with no charge correction. They're among the ten bands on either side of the last filled one, less those that spread over the cell. Without spin or spin–orbit coupling each holds two electrons. HSE06's solid reservoirs have r²SCAN+rVV10's cells, which are scaled to its own minimum unless they hold layers, chains or molecules. In a limit that is rich in one of the host's elements, the monolayer sets the other's, and no further compound is considered. A method in which the monolayer is unstable against its elements has no such limits. Heights count from the bent sheet, and nearest atoms are in Å from the defect's middle, with z along the normal. Moments are Hirshfeld's. A small v is a vacancy.", "notes": ["At the charge +2, r²SCAN+rVV10 didn't hold a further hole at the defect.", "At the charge +1, r²SCAN+rVV10 didn't hold a further hole at the defect.", "In r²SCAN+rVV10 the level to the charge -2 lies well inside the conduction band, and isn't listed."], "host_values": {"lattice_constants_Å": {"HSE06": [3.159], "r²SCAN+rVV10": [3.17], "rev-vdW-DF2": [3.173]}, "bonds_in_HSE06_Å": {"W–S": [2.4]}, "band_gap_eV": {"HSE06": 2.36, "screened hybrid": 2.93, "r²SCAN+rVV10": 1.97, "rev-vdW-DF2": 1.86, "r²SCAN+rVV10 with spin–orbit coupling": 1.71, "G₀W₀ from r²SCAN, on HSE06's structure": 2.7}, "valence_band_from_the_vacuum_eV": {"HSE06": -6.11, "screened hybrid": -6.43, "r²SCAN+rVV10": -5.95, "rev-vdW-DF2": -5.93, "r²SCAN+rVV10 with spin–orbit coupling": -5.72}, "static_screening_length_in_r²SCAN+rVV10_Å": 37.7, "formation_energy_eV_per_formula_unit": {"HSE06": -2.74, "r²SCAN+rVV10": -2.55, "rev-vdW-DF2": -2.49}}, "formation_energy_when_neutral_eV": {"from solid Se (P3_121) and α-S": {"HSE06": 3.44, "r²SCAN+rVV10": 3.54, "rev-vdW-DF2": 3.43}, "on the two limits": "They are lower bounds, since a guest's own compounds with the host's elements may form first, which can raise them by several eV.", "W-rich, with Se from solid Se (P3_121)": {"HSE06": 0.7, "r²SCAN+rVV10": 0.99, "rev-vdW-DF2": 0.94}, "S-rich, with Se from solid Se (P3_121)": {"HSE06": 3.44, "r²SCAN+rVV10": 3.54, "rev-vdW-DF2": 3.43}}, "energy_to_part_it_into_its_two_neutral_defects_eV": {"HSE06": 0.01, "r²SCAN+rVV10": 0.02, "rev-vdW-DF2": 0.02}, "charge_with_the_Fermi_level_at_mid_gap": {"HSE06": "0", "screened hybrid": "0", "r²SCAN+rVV10": "0", "rev-vdW-DF2": "0"}, "charges_stable_within_the_gap": {"HSE06": [0, -1], "screened hybrid": [0, -1]}, "charge_transition_levels": [{"transition": "(0/-1)", "from_the_vacuum_eV": {"HSE06": -4.12, "screened hybrid": -4.16, "r²SCAN+rVV10": -4.16, "rev-vdW-DF2": -4.19, "r²SCAN+rVV10 with spin–orbit coupling": -4.16}, "above_the_valence_band_eV": {"HSE06": 1.99, "screened hybrid": 2.27, "r²SCAN+rVV10": 1.79, "rev-vdW-DF2": 1.74, "r²SCAN+rVV10 with spin–orbit coupling": 1.56}, "below_the_conduction_band_eV": {"HSE06": 0.37, "screened hybrid": 0.66, "r²SCAN+rVV10": 0.18, "rev-vdW-DF2": 0.12, "r²SCAN+rVV10 with spin–orbit coupling": 0.15}}], "agreement_of_the_methods": "HSE06, r²SCAN+rVV10 and rev-vdW-DF2 agree on the sign of the formation energy from the elements, and span 0.11 eV, or 3% of the largest. HSE06, screened hybrid, r²SCAN+rVV10 and rev-vdW-DF2 agree on its charge at mid-gap. From the vacuum, the 4 functionals' (0/-1) levels span 0.07 eV, or 3% of HSE06's gap.", "states": [{"charge": 0, "method": "HSE06", "net_spin_μB": 0, "structure": "One Se lies 0.16 Å outwards and 0.12 Å sideways from a site of S, with 3 W at 2.51 (×2) and 2.55 Å. A site of S is empty, and around it W–W is 3.00 and 3.02 (×2) Å, against 3.16 Å in the perfect sheet. The two sites are 3.16 Å apart, in one plane of atoms.", "Bader_charges_e": ["Se -0.54"], "one_electron_levels_in_the_gap_eV": {"HSE06": ["1.94: empty, 67% on W, 31% on S", "1.98: empty, 68% on W, 29% on S"], "r²SCAN+rVV10 with spin–orbit coupling": ["1.21 (×2): empty", "1.41 (×2): empty"]}, "nearest_atoms": ["Se 0.76 -1.32 1.69", "W -0.78 -0.41 -0.08", "W 0.80 -3.24 0.02", "W 0.75 2.19 -0.10", "W -2.28 2.19 -0.11", "W 2.38 -0.48 -0.03", "S -2.29 3.97 1.50", "S 0.77 3.97 1.50", "S -3.83 1.32 1.50", "S -2.32 -1.34 1.51", "S 2.32 1.34 1.51", "S 0.79 -1.42 -1.56", "S 3.96 -1.39 1.54", "S 2.39 -4.14 1.57", "S -0.78 -4.14 1.57", "S -0.76 1.32 -1.70"]}, {"charge": -1, "method": "HSE06", "net_spin_μB": 1, "structure": "One Se lies 0.16 Å outwards and 0.15 Å sideways from a site of S, with 3 W at 2.52 (×2) and 2.56 Å. A site of S is empty, and around it W–W is 2.93, 3.03 and 3.14 Å, against 3.16 Å in the perfect sheet. The two sites are 3.15 Å apart, in one plane of atoms.", "largest_moments_μB": ["W 0.48", "W 0.32"], "Bader_charges_e": ["Se -0.57"], "one_electron_levels_in_the_gap_eV": {"HSE06": ["1.28: up, filled, 68% on W, 30% on S", "2.33: up, empty, 74% on W, 24% on S", "0.13: down, filled, 67% on W, 31% on S", "2.35: down, empty, 65% on W, 33% on S"], "r²SCAN+rVV10 with spin–orbit coupling": ["1.10: filled", "1.60: empty", "1.69: empty"]}, "charge_correction_eV": 0.78, "nearest_atoms": ["Se 0.76 -1.30 1.69", "W -0.81 -0.38 -0.06", "W 0.80 -3.24 0.02", "W 2.40 -0.49 -0.03", "W -2.32 2.13 -0.13", "W 0.82 2.17 -0.15", "S -2.30 3.92 1.48", "S 0.79 3.94 1.48", "S -2.34 -1.33 1.52", "S 2.34 1.33 1.50", "S -3.85 1.29 1.50", "S 0.79 -1.41 -1.54", "S 2.40 -4.15 1.58", "S -0.78 -4.14 1.57", "S 3.97 -1.40 1.54", "S -0.75 1.32 -1.71"]}], "run_times": ["r²SCAN+rVV10 single point in our DFT code (48 atoms): 13 s on 4 vCPUs (AMD EPYC).", "r²SCAN+rVV10 rough relaxations of the search, up to eight in turn, in our DFT code, 15 runs (47 atoms): 25 to 675 s each on 4 vCPUs (AMD EPYC 9755).", "relaxations with a learned potential, and not DFT (47 atoms): 2 s on one shared H100.", "relaxations with the learned potential PET-MAD, and not DFT (47 atoms): 110 s on 16 vCPUs (AMD EPYC).", "r²SCAN+rVV10 single point in our DFT code, 4 runs (107 to 108 atoms): 21 to 95 s each on 16 vCPUs (AMD EPYC, AMD EPYC 9755, Intel Xeon 6975P-C).", "r²SCAN+rVV10 relaxation in our DFT code, 6 runs (107 atoms): 58 to 172 s each on 16 vCPUs (AMD EPYC 9755, Intel Xeon 6975P-C).", "HSE06 single point in our DFT code (108 atoms): 15 s on one H200.", "HSE06 relaxation in our DFT code, 2 runs (107 atoms): 13 to 21 s each on one H100.", "HSE06 search for a lower electronic state in our DFT code, 2 runs (107 atoms): 31 to 36 s each on one H100.", "r²SCAN+rVV10 search for a lower electronic state in our DFT code, 2 runs (107 atoms): 308 to 356 s each on 16 vCPUs (AMD EPYC 9755, Intel Xeon 6975P-C).", "screened hybrid single point in our DFT code (108 atoms): 20 s on one H200.", "screened hybrid single point with a search for a lower electronic state in our DFT code, 2 runs (107 atoms): 34 to 78 s each on one H100.", "rev-vdW-DF2 single point in our DFT code (108 atoms): 19 s on 16 vCPUs (AMD EPYC).", "rev-vdW-DF2 relaxation with a search for a lower electronic state in our DFT code, 2 runs (107 atoms): 72 to 312 s each on 16 vCPUs (Intel Xeon 6975P-C).", "r²SCAN+rVV10 spin–orbit single point in our DFT code (108 atoms): 9 s on one H200.", "r²SCAN+rVV10 spin–orbit single point with a search for a lower electronic state in our DFT code, 2 runs (107 atoms): 16 to 30 s each on one H100."]}